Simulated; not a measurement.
{"series": "Cu adatoms on faces of Pd", "what_changes": "the face", "about": "These values are gathered from the members' own records, and the series may have further members that aren't given here. A pair of members is compared in the methods that have both. The methods disagree on it if two put it in opposite orders, each by more than any stated margin, and it's otherwise too close to tell if one is within that margin. Signs are counted likewise. A percentage is null where the mean size is within the margin. Agreement between methods doesn't show that they're right.", "quantities": [{"quantity": "barrier for hopping, in the easiest direction, in eV", "methods_and_checks": ["Plane-wave PAW in the DFT code. Sites and paths were searched on a learned potential that was corrected to each member's first method, and were converged in every semilocal one, while any hybrid's values are single points. A barrier for hopping is the highest saddle on the lowest route that was found from the adatom's lowest site to a copy of it, less that site's energy. On flat faces, mostly of metals, r²SCAN+rVV10's barriers have a median error of 26% against 87 measurements, which misses our mark of 20%."], "members": [{"member": "Pd(100)", "note": "Its own record lists a doubt.", "PBEsol": 0.77, "r²SCAN+rVV10": 0.745, "RPBE": 0.609}, {"member": "Pd(110)", "note": "Its own record lists a doubt.", "PBEsol": 0.419, "r²SCAN+rVV10": 0.395, "RPBE": 0.337}, {"member": "Pd(111)", "note": "Its own record lists a doubt.", "PBEsol": 0.13, "r²SCAN+rVV10": 0.127, "RPBE": 0.107}], "agreement": {"margin": 0.02, "all methods": {"on_each_member's_sign": {"agree": 3, "disagree": 0}, "on_each_pair's_order": {"agree": 3, "disagree": 0}}, "r²SCAN+rVV10 against PBEsol": {"on_each_member's_sign": {"agree": 3, "disagree": 0}, "on_each_pair's_order": {"agree": 3, "disagree": 0}, "mean_difference": -0.0173, "mean_absolute_difference_as_percent_of_the_mean_size": 3.9, "mean_absolute_difference_in_changes_between_members_as_percent_of_their_mean_size": 3.4}, "RPBE against PBEsol": {"on_each_member's_sign": {"agree": 3, "disagree": 0}, "on_each_pair's_order": {"agree": 3, "disagree": 0}, "mean_difference": -0.0887, "mean_absolute_difference_as_percent_of_the_mean_size": 20.2, "mean_absolute_difference_in_changes_between_members_as_percent_of_their_mean_size": 21.6}}}, {"quantity": "barrier for exchange with a surface atom, in eV", "methods_and_checks": ["Plane-wave PAW in the DFT code. Sites and paths were searched on a learned potential that was corrected to each member's first method, and were converged in every semilocal one, while any hybrid's values are single points. In an exchange the adatom takes a surface atom's place, and that atom becomes the adatom. On flat faces, mostly of metals, r²SCAN+rVV10's barriers have a median error of 26% against 87 measurements, which misses our mark of 20%."], "members": [{"member": "Pd(100)", "note": "Its own record lists a doubt.", "PBEsol": 0.923, "r²SCAN+rVV10": 0.861, "RPBE": 0.756}, {"member": "Pd(110)", "note": "Its own record lists a doubt.", "PBEsol": 0.591, "r²SCAN+rVV10": 0.537, "RPBE": 0.469}], "agreement": {"margin": 0.02, "all methods": {"on_each_member's_sign": {"agree": 2, "disagree": 0}, "on_each_pair's_order": {"agree": 1, "disagree": 0}}, "r²SCAN+rVV10 against PBEsol": {"on_each_member's_sign": {"agree": 2, "disagree": 0}, "on_each_pair's_order": {"agree": 1, "disagree": 0}, "mean_difference": -0.058, "mean_absolute_difference_as_percent_of_the_mean_size": 7.7, "mean_absolute_difference_in_changes_between_members_as_percent_of_their_mean_size": 2.4}, "RPBE against PBEsol": {"on_each_member's_sign": {"agree": 2, "disagree": 0}, "on_each_pair's_order": {"agree": 1, "disagree": 0}, "mean_difference": -0.145, "mean_absolute_difference_as_percent_of_the_mean_size": 19.1, "mean_absolute_difference_in_changes_between_members_as_percent_of_their_mean_size": 13.6}}}, {"quantity": "adsorption energy, in eV", "methods_and_checks": ["Plane-wave PAW in the DFT code. Sites and paths were searched on a learned potential that was corrected to each member's first method, and were converged in every semilocal one, while any hybrid's values are single points. An adsorption energy is from the clean slab and the free atom, and is negative where the atom binds. Against 26 measured adsorption energies of metal atoms, nearly all on metals, r²SCAN+rVV10's median error is 26% (0.53 eV; always guessing the measured median gives 15%), and it binds too strongly in 21. That misses our mark of 10%."], "members": [{"member": "Pd(100)", "note": "Its own record lists a doubt.", "PBEsol": -3.778, "r²SCAN+rVV10": -3.774, "RPBE": -2.809}, {"member": "Pd(110)", "note": "Its own record lists a doubt.", "PBEsol": -4.041, "r²SCAN+rVV10": -4.012, "RPBE": -2.991}, {"member": "Pd(111)", "note": "Its own record lists a doubt.", "PBEsol": -3.313, "r²SCAN+rVV10": -3.349, "RPBE": -2.462}], "agreement": {"margin": 0.02, "all methods": {"on_each_member's_sign": {"agree": 3, "disagree": 0}, "on_each_pair's_order": {"agree": 3, "disagree": 0}}, "r²SCAN+rVV10 against PBEsol": {"on_each_member's_sign": {"agree": 3, "disagree": 0}, "on_each_pair's_order": {"agree": 3, "disagree": 0}, "mean_difference": -0.001, "mean_absolute_difference_as_percent_of_the_mean_size": 0.6, "mean_absolute_difference_in_changes_between_members_as_percent_of_their_mean_size": 8.9}, "RPBE against PBEsol": {"on_each_member's_sign": {"agree": 3, "disagree": 0}, "on_each_pair's_order": {"agree": 3, "disagree": 0}, "mean_difference": 0.957, "mean_absolute_difference_as_percent_of_the_mean_size": 25.8, "mean_absolute_difference_in_changes_between_members_as_percent_of_their_mean_size": 27.3}}}]}